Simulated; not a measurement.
{"formula": "VGeSb", "space_group": "P4/nmm", "property": "Mössbauer parameters", "of": {"nucleus": "121Sb"}, "method": {"name": "r²SCAN", "program": "dft", "known_error": "In our tests its isomer shifts missed 16 measured ones by 0.5 mm/s on average, and its quadrupole couplings missed 83 measured ones of various elements, three of them Sb's, by 10% in the median."}, "notes": ["The parameters are for atoms at rest. Velocities are for the γ ray of 37.13 keV. The coupling is eQVzz, for the ground level's tabulated quadrupole moment Q of −543 mb (Stone, IAEA, INDC(NDS)-0833, 2021).", "The isomer shift is against InSb, from the density at the nucleus by a straight line that is fitted to the measured shifts of 16 sites. In our tests that line put InSb itself at +0.47 mm/s, and not at zero. How well it ranks similar crystals hasn't been tested.", "Spin–orbit coupling is left out, which can move the gradients at and beside Sb. In our tests it moved some heavy elements' by next to nothing, and Bi's in Bi₂Se₃ by over half."], "structure": {"origin_choice": 2, "cell": {"a": 3.633, "c": 7.859}, "sites": [["V", "2c", 0.25, 0.25, 0.2437], ["Ge", "2a", 0.75, 0.25, 0], ["Sb", "2c", 0.25, 0.25, 0.6182]], "relaxed_in": "r²SCAN", "starting_structure": "a calculated one from the Alexandria database"}, "values": {"sites": {"Sb": {"isomer_shift_mm_per_s": 0.2, "quadrupole_coupling_mm_per_s": -2.01, "Vzz_1e21_V_per_m2": 4.59, "asymmetry": 0, "Vzz_axis": "along c (towards a neighbouring V)"}}}, "ground_state": {"method": "r²SCAN", "program": "dft", "energy_above_hull_meV_per_atom": 60, "magnetic_order": "none"}, "notes_on_the_results": {"notes": ["By Löwdin's projections, Sb's valence shell holds 1.65 s and 3.40 p electrons, of which the p orbital along the axis of Vzz holds 1.11 electrons, and the two across it 1.14 each on average. These counts move charge from anions to cations, so they compare only between sites with like neighbours, and to about 0.03 electron. In our tests an imbalance of under 0.2 electron followed the gradient poorly. In a few test crystals an s electron was worth about −19 mm/s of shift, and a p electron +1."]}, "run_times": {"this_property": ["r²SCAN single point with electric field gradients (6 atoms, 3,584 k-points): 10 s on 16 vCPUs (AMD EPYC).", "r²SCAN single point with electric field gradients (6 atoms, 1,800 k-points): 18 s on 4 vCPUs (AMD EPYC).", "r²SCAN single point (6 atoms, 800 k-points): 15 s on 4 vCPUs (AMD EPYC).", "Together these used 4.9 vCPU-minutes."]}}